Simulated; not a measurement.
{"formula": "HgZnTe2", "space_group": "Pmc2_1", "property": "large polarons", "method": {"name": "r²SCAN+rVV10, by Fröhlich's model and Feynman's solution of it, from the band masses, the Born charges and the vibrations at Γ, with the response to a field in r²SCAN", "program": "dft", "known_error": "In our tests on six simple semiconductors and halides, the electrons' coupling lay within 20% of the value that follows from measurements in five (listed by Devreese, arXiv:cond-mat/0004497) and was half of it in CuCl (whose measured phonon we took from memory), and holes, edges of d or f bands and compounds of Pb, Bi or Po weren't tested."}, "notes": ["Spin–orbit coupling is left out. Where an edge is made of the levels of Hg or Te, other than s levels, it can change that carrier's mass severalfold, and the other values change with the mass.", "Masses are in electron masses, at the polar phonons' energy from each band edge, and α is the Fröhlich coupling. The model leaves out short-range forces, which can trap a carrier whatever its α.", "The remaining notes are on the crystal's structure and ground state.", "The ground state's two gaps alone don't show whether spin–orbit coupling has inverted the bands.", "Without spin–orbit coupling, a narrow gap in r²SCAN+rVV10 of a compound of Sb, Te, Hg or Tl can be too wide as well as too narrow.", "With spin–orbit coupling a gap in r²SCAN+rVV10 is usually too narrow, unless the bands are inverted, so it needn't be nearer the real one than the gap without."], "caution": "Some of these results are doubtful; see the notes after them.", "values": {"electron_frohlich_coupling": null, "electron_polaron_binding_meV": null, "electron_polaron_mass_m_e": null, "hole_frohlich_coupling": null, "hole_polaron_binding_meV": null, "hole_polaron_mass_m_e": null, "mean_longitudinal_polar_phonon_meV": null}, "structure": {"cell": {"a": 4.421, "b": 7.71, "c": 7.327}, "sites": [["Hg", "2a", 0, 0.1731, 0], ["Zn", "2b", 0.5, 0.3364, 0.4907], ["Te", "2a", 0, 0.1769, 0.3834], ["Te", "2b", 0.5, 0.3497, 0.8512]], "relaxed_in": "r²SCAN+rVV10", "starting_structure": "a calculated one from the Alexandria database"}, "ground_state": {"method": "r²SCAN+rVV10", "program": "dft", "energy_above_hull_meV_per_atom": 13, "magnetic_order": "none"}, "notes_on_the_results": {"notes": ["A polar vibration is so soft that the coupling depends on small errors in the forces. The lowest polar one lies at 22 cm⁻¹, and its kinetic energy is 62% Hg and 31% Te. Adding (2.5 meV)² to the square of each vibration's energy changes the coupling by more than our limit of 8%.", "ε∞ is 9.82 and ε₀ is 14.5, and 1/ε∞ − 1/ε₀, as a mean over directions, is 0.0329. The longitudinal polar modes that screen most lie between 4 and 24 meV. One mean stands for them only roughly. Of all this, only ε∞ counts as a value.", "Electrons, at Γ: the conductivity mass is 0.051, and α uses ⟨√m⟩² = 0.051. Summed over the polar modes, α is 0.24, and with a mean phonon of 15 meV the length √(ħ/2mω) is 71.2 Å. The polaron is bound by 3.5 meV, and its mass is 0.053. None of these numbers for the electrons counts as a value, since they rest on that soft vibration.", "Holes, at Γ: the conductivity mass is 0.19, and α uses ⟨√m⟩² = 0.32. Summed over the polar modes, α is 0.57, and with a mean phonon of 15 meV the length √(ħ/2mω) is 28.1 Å. The polaron is bound by 8.7 meV, and its mass is 0.24. With the band's anisotropy, the coupling is taken to add to the polaron's mass as α = 1.22 would in a round band. By direction and band, the masses run from about 0.050 to 1.1 or more, so one mass stands for them only roughly. None of these numbers for the holes counts as a value, since they rest on that soft vibration.", "The lowest vibration at Γ, at 19 cm⁻¹, is too near zero to tell whether the crystal would distort.", "With so narrow a calculated gap, ε∞ and a light band's mass can be far off, and the polarons' values with them.", "The remaining notes are on the crystal's structure and ground state.", "Another structure of this formula, one built by analogy in space group I-42d, lies 10 meV per atom below the crystal."]}, "run_times": {"this_property": ["r²SCAN+rVV10 finite-difference Γ-point phonons with their ground state (8 atoms, 160 k-points): 3.3 min on 16 vCPUs (Intel Xeon).", "r²SCAN DFPT permittivity and Born charges with their ground state (8 atoms, 160 k-points, further k-points of its own for the field's response): 44 s on 16 vCPUs (AMD EPYC).", "r²SCAN+rVV10 single point with band energies (8 atoms, 90 k-points, bands at 56 k-points): 33 s on 4 vCPUs (Intel Xeon).", "Together these used 67 vCPU-minutes."]}}